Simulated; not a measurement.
{"material": "amorphous SiO₂/largely crystalline HfO₂ with an oxide layer of 50% Ag and 50% Sn", "family": "dipole layers between amorphous silica and largely crystalline hafnia", "design": {"dopant": "Ag", "codopant": "Sn", "share": 50}, "added_cations_1e14_per_cm2": {"Ag": 3.63, "Sn": 3.63}, "method": "Learned potentials made this structure. NEP89 quenched the two films, and PET-MAD relaxed them, and then, with every mass set to 25 u, melted the middle of the stack at 5000 K, held it at 3200 K for 4.5 ps, cooled it to 1400 K in 9 ps and then to 100 K, and relaxed it. r²SCAN at 500 eV (PAW, Γ point, dipole correction) then relaxed it for up to 12 steps, towards 0.12 eV/Å. Atoms tagged 0 stayed where the potentials put them, and those tagged 2 moved as one body. The undoped stacks' and crystalline oxides' values were calculated beforehand in the DFT code, with the same PAW files. A threshold shift is the vacuum step of a blank, which is the same stack with a layer of HfO₂, less this stack's.", "check_against_measurements": "This method missed its check: for six elements, differences between mean shifts were 0.32 V off, where 0.25 was allowed and predicting no change gives 0.44. That supports a large change's direction, and not its size. The other quantities are unchecked. No measured shift was compared for Ag. No measured shift was compared for Sn.", "limits": "There is no silicon channel, gate metal or fixed charge, and the layer was put at the interface by hand. The potentials have no explicit long-range electrostatics. PET-MAD's energies favour large dipoles more than r²SCAN's do, so it probably exaggerates differences between layers. The slab's free faces can set its gap. The melt's height is fixed by an assumed volume for each oxide, which the added thickness mostly repeats.", "note": "This is one small glass. Its step scatters from glass to glass by 0.6 to 1.2 V, depending on the layer, so only the mean of many is a prediction. A state's shares are as the DFT code divides it among the atoms, and another division would give other shares.", "zero_of_the_shifts": "The blank only adds HfO₂ to HfO₂, which should shift nothing, yet its vacuum step lies 0.26 ± 0.05 V from that of the stack with no layer, for an unknown cause. So the zero of these shifts is unsure by about that much, and those from the blank were mostly more negative than the measured ones.", "threshold_shift_of_all_cells_V": {"mean": -0.548, "standard_error": 0.089, "cells": 108, "mean_from_the_stack_with_no_layer": -0.274}, "left_out_of_the_mean_because": "the gap was under 0.2 eV", "r2SCAN": {"vacuum_step_hafnia_less_silica_eV": -0.755, "slab_gap_eV": 0.114, "highest_filled_state_shares": {"O": 0.76, "Si": 0.0, "Hf": 0.03, "Sn": 0.01, "Ag": 0.19}, "lowest_empty_state_shares": {"O": 0.52, "Si": 0.01, "Hf": 0.02, "Sn": 0.19, "Ag": 0.26}, "threshold_shift_V": -0.272, "largest_force_left_eV_per_angstrom": 1.188, "dopants": {"Ag": {"effective_coordination_number": 3.16, "oxygen_bond_angstrom": 2.307, "share_of_its_oxygens_on_Si": 0.33, "share_of_its_oxygens_on_Hf": 0.93}, "Sn": {"effective_coordination_number": 4.12, "oxygen_bond_angstrom": 1.999, "share_of_its_oxygens_on_Si": 0.41, "share_of_its_oxygens_on_Hf": 0.65}}, "Si_O_Si_bridges": 41, "oxygens_on_one_Si": 14, "O_O_bonds": 0}, "structure_from_the_learned_potentials": {"cell_angstrom": [10.5, 10.5, 29.0], "elements": "O Si O Si O O O O O O Si O Si O O O O Si O Si O O O Si O O Si O O O O Si Si Si O O Si O Si O O O O O O O Si Si Si O Si O Si Si O Si O O O O Si O Si Si O O O O O O Si O O Hf O O O O O O O Hf O O Hf O O Hf Hf Hf Hf O O O O O Hf O O O O O Hf O Hf Hf Hf O Hf O Hf Hf O O O Hf O Hf Hf O O O O Hf O O O O O O Hf O O Hf O O Hf O O Hf Hf O O O Sn O Ag Sn O O O Ag Sn O O Ag O Ag O O Sn O", "tags": "100011000101101101011011100110011111000111001110001001111000010000000100112112122211122211122211212112212121122112112112212212222112221121122211111111111111111111", "positions_angstrom": [[1.174, 3.718, 9.654], [8.499, 0.38, 6.439], [6.005, 5.307, 8.031], [9.253, 5.872, 6.974], [6.967, 5.162, 11.923], [7.148, 3.739, 9.638], [2.183, 1.842, 8.22], [8.112, 10.235, 7.882], [0.698, 2.908, 6.3], [6.452, 9.164, 9.72], [9.8, 2.844, 7.147], [0.044, 6.038, 10.411], [0.998, 2.164, 9.288], [5.594, 0.103, 7.413], [2.596, 5.662, 10.672], [9.059, 3.789, 11.326], [1.512, 9.627, 7.888], [5.979, 10.273, 10.891], [10.091, 1.973, 8.483], [9.498, 7.127, 9.784], [4.554, 4.122, 9.991], [7.318, 10.379, 5.427], [6.299, 0.976, 9.787], [4.188, 5.394, 10.953], [6.718, 2.594, 11.934], [7.854, 5.862, 6.142], [1.434, 7.113, 6.125], [6.204, 1.844, 17.103], [4.428, 9.974, 11.265], [1.994, 0.681, 5.859], [9.397, 4.352, 7.513], [9.858, 3.703, 12.741], [6.05, 3.089, 16.025], [1.154, 4.895, 10.756], [9.32, 2.279, 13.372], [6.797, 10.426, 12.277], [5.011, 2.874, 6.224], [5.503, 6.865, 5.924], [4.252, 7.87, 5.932], [10.223, 8.572, 9.801], [2.86, 8.402, 9.859], [0.959, 1.176, 10.55], [9.069, 6.907, 8.238], [4.816, 9.271, 5.216], [9.499, 4.821, 13.866], [5.31, 6.57, 10.613], [6.761, 6.683, 11.427], [2.5, 8.381, 8.28], [2.096, 2.129, 6.615], [8.59, 2.023, 6.417], [3.288, 8.829, 11.401], [5.71, 4.23, 5.643], [5.738, 3.947, 8.908], [3.681, 6.425, 13.495], [4.408, 6.342, 14.945], [7.455, 3.801, 11.212], [0.854, 4.148, 12.189], [1.685, 7.072, 7.744], [0.053, 6.23, 6.006], [9.991, 10.393, 6.133], [1.025, 9.971, 6.358], [3.762, 7.733, 12.498], [6.66, 10.376, 8.595], [6.28, 5.552, 6.43], [3.852, 8.416, 7.399], [5.303, 1.534, 5.342], [3.381, 3.003, 6.19], [5.571, 2.79, 7.769], [1.128, 8.597, 5.53], [7.446, 3.922, 16.037], [5.718, 0.02, 5.79], [2.946, 6.941, 5.439], [0.36, 6.989, 18.532], [1.39, 9.798, 18.17], [6.41, 9.304, 21.964], [9.34, 4.433, 18.227], [1.381, 8.779, 16.264], [6.407, 4.058, 21.966], [8.599, 6.358, 16.577], [8.16, 3.732, 23.776], [8.159, 8.983, 23.777], [4.658, 5.172, 22.259], [0.701, 5.668, 16.322], [3.267, 0.497, 16.875], [2.836, 5.142, 15.861], [9.908, 9.306, 21.961], [1.166, 1.289, 23.724], [8.158, 10.42, 22.251], [4.826, 0.845, 18.096], [0.768, 4.99, 18.409], [8.077, 8.986, 13.469], [9.912, 1.331, 21.77], [4.66, 1.289, 23.723], [2.906, 4.059, 21.966], [9.848, 9.111, 17.954], [0.968, 9.431, 20.103], [4.66, 10.419, 22.252], [4.635, 8.064, 20.49], [1.157, 3.729, 23.784], [6.768, 7.683, 12.686], [6.172, 7.245, 18.104], [6.409, 6.582, 21.774], [2.908, 7.835, 23.356], [8.202, 6.878, 19.704], [2.908, 2.582, 23.351], [9.344, 4.484, 15.843], [9.909, 2.585, 23.352], [2.232, 3.741, 17.643], [3.173, 7.024, 19.703], [1.154, 8.982, 23.778], [1.159, 5.17, 22.258], [9.76, 8.284, 19.92], [9.464, 9.695, 12.337], [2.911, 1.336, 21.764], [4.772, 4.015, 16.497], [6.456, 8.306, 19.826], [4.654, 3.73, 23.78], [4.376, 4.186, 18.58], [10.237, 7.656, 16.584], [9.912, 4.054, 21.965], [8.152, 1.292, 23.721], [3.234, 5.949, 17.885], [1.165, 6.542, 23.728], [1.157, 10.422, 22.251], [3.061, 8.685, 18.473], [2.913, 6.585, 21.772], [2.907, 9.31, 21.969], [9.908, 6.581, 21.774], [8.161, 6.541, 23.729], [5.818, 10.032, 19.063], [1.672, 2.119, 16.32], [6.407, 1.332, 21.765], [4.66, 8.979, 23.777], [6.41, 7.833, 23.356], [1.478, 5.356, 20.173], [8.19, 9.48, 20.212], [9.909, 7.838, 23.353], [1.001, 1.17, 17.997], [4.229, 2.317, 19.179], [6.407, 2.584, 23.349], [8.161, 5.171, 22.256], [4.659, 6.539, 23.733], [1.925, 9.385, 12.069], [6.434, 4.25, 18.7], [0.353, 9.908, 11.051], [10.332, 2.838, 16.09], [0.224, 6.916, 13.537], [7.56, 5.758, 18.167], [9.33, 8.148, 14.764], [2.488, 3.468, 15.049], [1.602, 0.69, 14.843], [4.462, 7.884, 16.725], [2.928, 9.718, 15.183], [8.109, 7.065, 10.594], [5.884, 2.395, 14.577], [9.994, 0.397, 15.011], [4.232, 5.192, 12.557], [8.034, 2.461, 18.679], [4.417, 5.385, 20.145], [7.81, 0.084, 14.656], [7.333, 1.62, 13.486], [2.18, 6.172, 14.052]]}, "structure_after_r2SCAN": {"cell_angstrom": [10.5, 10.5, 29.0], "elements": "O Si O Si O O O O O O Si O Si O O O O Si O Si O O O Si O O Si O O O O Si Si Si O O Si O Si O O O O O O O Si Si Si O Si O Si Si O Si O O O O Si O Si Si O O O O O O Si O O Hf O O O O O O O Hf O O Hf O O Hf Hf Hf Hf O O O O O Hf O O O O O Hf O Hf Hf Hf O Hf O Hf Hf O O O Hf O Hf Hf O O O O Hf O O O O O O Hf O O Hf O O Hf O O Hf Hf O O O Sn O Ag Sn O O O Ag Sn O O Ag O Ag O O Sn O", "tags": "100011000101101101011011100110011111000111001110001001111000010000000100112112122211122211122211212112212121122112112112212212222112221121122211111111111111111111", "positions_angstrom": [[1.18, 3.718, 9.654], [8.499, 0.38, 6.439], [6.005, 5.307, 8.031], [9.253, 5.872, 6.974], [7.024, 5.187, 11.925], [7.145, 3.749, 9.652], [2.183, 1.842, 8.22], [8.112, 10.235, 7.882], [0.698, 2.908, 6.3], [6.421, 9.181, 9.732], [9.8, 2.844, 7.147], [0.026, 6.008, 10.433], [1.0, 2.166, 9.284], [5.594, 0.103, 7.413], [2.592, 5.65, 10.714], [9.052, 3.719, 11.368], [1.512, 9.627, 7.888], [5.947, 10.319, 10.876], [10.091, 1.973, 8.483], [9.508, 7.118, 9.785], [4.553, 4.128, 9.994], [7.318, 10.379, 5.427], [6.31, 1.001, 9.771], [4.196, 5.397, 10.951], [6.668, 2.629, 11.951], [7.854, 5.862, 6.142], [1.434, 7.113, 6.125], [6.1, 1.798, 17.136], [4.382, 10.04, 11.226], [1.994, 0.681, 5.859], [9.397, 4.352, 7.513], [9.848, 3.694, 12.786], [6.025, 3.022, 16.054], [1.151, 4.873, 10.771], [9.248, 2.32, 13.494], [6.723, 10.463, 12.288], [5.011, 2.874, 6.224], [5.503, 6.865, 5.924], [4.252, 7.87, 5.932], [10.274, 8.541, 9.823], [2.85, 8.399, 9.861], [0.968, 1.181, 10.55], [9.069, 6.907, 8.238], [4.816, 9.271, 5.216], [9.571, 4.813, 13.931], [5.321, 6.568, 10.607], [6.774, 6.696, 11.419], [2.5, 8.381, 8.28], [2.096, 2.129, 6.615], [8.59, 2.023, 6.417], [3.273, 8.873, 11.377], [5.71, 4.23, 5.643], [5.738, 3.947, 8.908], [3.718, 6.478, 13.464], [4.481, 6.446, 14.914], [7.453, 3.801, 11.225], [0.844, 4.121, 12.198], [1.685, 7.072, 7.744], [0.053, 6.23, 6.006], [9.991, 10.393, 6.133], [1.025, 9.971, 6.358], [3.776, 7.795, 12.489], [6.66, 10.376, 8.595], [6.28, 5.552, 6.43], [3.852, 8.416, 7.399], [5.303, 1.534, 5.342], [3.381, 3.003, 6.19], [5.571, 2.79, 7.769], [1.128, 8.597, 5.53], [7.521, 3.683, 15.98], [5.718, 0.02, 5.79], [2.946, 6.941, 5.439], [-0.009, 6.823, 18.286], [1.567, 9.598, 17.984], [6.68, 9.832, 21.899], [9.381, 4.303, 18.171], [1.623, 8.558, 16.131], [6.678, 4.585, 21.9], [8.654, 6.215, 16.475], [8.431, 4.259, 23.711], [8.43, 9.511, 23.712], [4.928, 5.7, 22.194], [0.768, 5.557, 16.298], [3.665, 0.749, 16.264], [2.892, 5.185, 15.833], [10.179, 9.834, 21.896], [1.437, 1.817, 23.659], [8.429, 10.948, 22.186], [4.706, 0.787, 18.108], [0.778, 4.984, 18.404], [8.051, 9.048, 13.402], [10.182, 1.859, 21.705], [4.931, 1.817, 23.658], [3.176, 4.586, 21.901], [10.112, 9.172, 17.662], [1.524, 8.578, 19.743], [4.93, 10.947, 22.187], [4.714, 8.476, 20.319], [1.427, 4.257, 23.719], [6.746, 7.706, 12.67], [6.621, 7.388, 18.201], [6.679, 7.11, 21.709], [3.179, 8.363, 23.291], [8.543, 6.394, 20.033], [3.179, 3.11, 23.286], [9.38, 4.291, 15.894], [10.18, 3.113, 23.287], [2.328, 3.856, 17.642], [3.284, 7.358, 19.624], [1.425, 9.51, 23.713], [1.429, 5.698, 22.194], [9.978, 7.982, 19.859], [9.39, 9.834, 12.268], [3.182, 1.863, 21.699], [4.832, 4.101, 16.499], [6.618, 8.501, 19.845], [4.925, 4.257, 23.715], [4.454, 4.334, 18.584], [10.244, 7.573, 16.363], [10.182, 4.582, 21.9], [8.422, 1.82, 23.656], [3.354, 6.16, 17.758], [1.435, 7.07, 23.663], [1.428, 10.95, 22.186], [3.608, 9.079, 18.056], [3.184, 7.113, 21.706], [3.178, 9.838, 21.904], [10.179, 7.109, 21.709], [8.431, 7.069, 23.664], [6.077, 10.353, 19.174], [1.931, 2.169, 16.344], [6.678, 1.86, 21.7], [4.93, 9.507, 23.712], [6.68, 8.361, 23.291], [1.625, 5.762, 20.03], [8.52, 9.263, 20.09], [10.18, 8.365, 23.288], [1.836, 0.987, 18.118], [4.298, 2.422, 19.079], [6.677, 3.112, 23.284], [8.431, 5.699, 22.191], [4.93, 7.067, 23.668], [1.906, 9.397, 12.079], [6.464, 4.351, 18.628], [0.341, 9.925, 11.042], [10.51, 2.673, 16.234], [0.238, 6.843, 13.371], [7.808, 5.738, 18.283], [9.375, 8.182, 14.624], [2.615, 3.466, 15.04], [1.425, 0.64, 14.895], [4.411, 7.901, 16.473], [2.909, 9.821, 15.038], [8.119, 7.108, 10.595], [5.766, 2.377, 14.587], [9.849, 0.547, 15.191], [4.284, 5.239, 12.563], [7.481, 2.422, 19.292], [4.567, 5.713, 20.046], [7.761, 0.099, 14.658], [7.24, 1.66, 13.521], [2.238, 6.188, 14.048]]}, "run_times": ["melt and quench of 2 cells with the learned potential PET-MAD, 64 runs (162 atoms): 2,588 to 4,811 s each on 4 vCPUs (AMD EPYC, Intel Xeon).", "r²SCAN relaxation, 127 runs (162 atoms): 123 to 1,212 s each on 16 vCPUs (AMD EPYC, Intel Xeon).", "HSE06 single point, 3 runs (162 atoms): 427 to 565 s each on 16 vCPUs (AMD EPYC)."]}